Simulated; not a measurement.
{"formula": "K2CaThSe4", "space_group": "P2/m", "property": "refractive index and optical absorption", "method": {"name": "r²SCAN+rVV10 by independent particles, moved to HSE06's gap, without excitons, local fields, phonons or spin–orbit coupling", "program": "dft", "known_error": "In our tests on 54 crystals with direct gaps over 1.2 eV, it missed the refractive index measured below the gap by 3% on average, while Abbe numbers were about a quarter too high, and absorption near the edge was often only half the measured."}, "notes": ["The onsets share the error of HSE06's gap. In our tests on 150 semiconductors to which it gave 1 to 4 eV, HSE06 missed the measured gap by 0.3 eV on average, and was up to about 1 eV too narrow in ionic ones.", "The remaining notes are on the crystal's structure and ground state.", "The gap in r²SCAN+rVV10 is typically 20 to 30% too narrow, by our tests."], "caution": "Some of these results are doubtful; see the notes after them.", "values": {"refractive_index_at_long_wavelengths": 2.22, "electronic_permittivity": 4.94, "refractive_index_at_589_nm": 2.35, "refractive_index_at_589_nm_by_polarisation": {"at 33° from c": 2.25, "along b": 2.4, "at 15° from a": 2.41}, "birefringence_at_long_wavelengths": 0.118, "birefringence_at_589_nm": 0.153, "abbe_number": 12, "onset_of_direct_absorption_at_1_per_μm_eV": 3.38, "onset_above_band_gap_eV": 0.61, "onset_of_direct_absorption_at_10_per_μm_eV": 3.66, "direct_absorption_at_589_nm_per_μm": 0, "efficiency_of_an_ideal_solar_cell_0.5_μm_thick_by_direct_absorption_percent": 2.3}, "structure": {"cell": {"a": 7.404, "b": 4.333, "c": 7.939, "beta": 108.2}, "sites": [["K", "1a", 0, 0, 0], ["K", "1e", 0.5, 0.5, 0], ["Ca", "1f", 0, 0.5, 0.5], ["Th", "1g", 0.5, 0, 0.5], ["Se", "2m", 0.2453, 0, 0.7101], ["Se", "2n", 0.2681, 0.5, 0.2871]], "relaxed_in": "r²SCAN+rVV10", "starting_structure": "a calculated one from the Alexandria database"}, "ground_state": {"method": "r²SCAN+rVV10", "program": "dft", "energy_above_hull_meV_per_atom": 8, "magnetic_order": "none"}, "notes_on_the_results": {"notes": ["Every transition is moved up by 0.39 eV, which makes the least direct gap 2.77 eV, as in HSE06. That is also its band gap.", "The transition across r²SCAN+rVV10's least direct gap, at Γ, is forbidden or nearly so: its Kane energy 2|p|²/m is under 0.01 eV. The first transition at that point whose mean Kane energy is 1 eV or more lies 0.77 eV higher.", "Direct absorption that is under 1 per μm, but can still matter in a thick piece, begins at the least direct gap of 2.77 eV.", "Some polarisation reaches 1 per μm at 3.34 eV, and at 3.66 eV all of them do, a spread of 0.32 eV. The first polarisation lies at 33° from a and the last at 23° from c, 82° apart.", "Up to 10 eV, the mean ε₂, smoothed by 0.1 eV, has peaks of 5.2 at 4.0 eV, 7.1 at 4.7 eV and 6.8 at 7.3 eV.", "Sunlight (AM1.5G) offers 3.3 mA/cm² above the band gap of 2.77 eV, of which a film 500 nm thick on a mirror, with no reflection at its front, absorbs 1.0. With only the radiative loss of a perfect absorber with that gap, a film's efficiency would be 2.3%.", "Spin–orbit coupling, which is left out, narrows the least direct gap by 0.11 eV, and may move the onsets by as much. The Abbe number would be lower, with the edge so near to blue light."]}, "run_times": {"this_property": ["HSE06 single point with band energies (8 atoms, 48 k-points, bands at 6 k-points): 17 s on 16 vCPUs (Intel Xeon).", "r²SCAN+rVV10 single point with independent-particle optics (8 atoms, 72 k-points, 36-point k-mesh for the optics, 112 bands, k·p interpolation between the k-points): 30 s on 4 vCPUs (AMD EPYC).", "r²SCAN+rVV10 single point with independent-particle optics (8 atoms, 72 k-points, 1 k-point for the optics, 33 empty bands): 15 s on 4 vCPUs (AMD EPYC).", "Together these used 7.5 vCPU-minutes."]}}